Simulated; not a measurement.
{"formula": "TiCuB", "space_group": "Cmcm", "property": "surface energy and work function", "of": {"face": "(1 1 0)", "terminations": ["Ti, with Ti at 0.58 Å beneath it as cut", "Cu, with B at 0.54 Å beneath it as cut"]}, "method": {"name": "r²SCAN on a slab", "program": "dft", "known_error": "In our r²SCAN tests, work functions were 0.2 eV too low on average and up to 0.7 (37 faces of 16 crystals), and five elements' mean surface energies within 21% of measurement; compounds' are untested."}, "notes": ["The surface stress is rough: in our test on one face of a metal, it went from 0.8 to 1.9 N/m with the mesh and the thickness.", "The cut breaks 29.3 Ti–B (2.33 to 2.34 Å), 24.4 Ti–Cu (2.67 to 2.69 Å), 9.8 Cu–Cu (2.52 Å) and 9.8 Ti–Ti (3.25 Å) bonds per nm², for the two new faces together.", "The slab's two sides differ, so its energy and stress are their means, and any pair of numbers is in the order of the terminations.", "The slab is bare and stoichiometric. A learned potential (PET-OMat) chose its cut and starting positions, from which r²SCAN relaxed it, with its middle held. A reconstruction may have been missed, and no other thickness was tried."], "structure": {"cell": {"a": 3.252, "b": 13.243, "c": 3.007}, "sites": [["Ti", "4c", 0, 0.0922, 0.25], ["Cu", "4c", 0, 0.2952, 0.25], ["B", "4c", 0, 0.466, 0.25]], "relaxed_in": "r²SCAN", "starting_structure": "a calculated one from the Alexandria database", "slab": {"atoms": 30, "thickness_A": 15.8, "surface_cell": {"a": 3.01, "b": 6.82, "gamma": 90.0}}}, "values": {"mean_surface_energy_J_per_m2": 3.11, "work_function_eV": [3.82, 4.31], "mean_tensile_surface_stress_averaged_over_directions_N_per_m": 1.3, "outer_atoms_move_out_from_slab_middle_A": [{"Ti": -0.08}, {"Cu": -0.15}]}, "ground_state": {"method": "r²SCAN", "program": "dft", "energy_above_hull_meV_per_atom": 0, "magnetic_order": "none"}, "notes_on_the_results": {"notes": ["Another cut of this face gives 3.21 J/m², as the mean of its two sides."]}, "run_times": {"this_property": ["The learned potential PET-OMat, first guess at the structure, which DFT may not use (6 atoms): 9 s on 4 vCPUs (AMD EPYC).", "The learned potential PET-OMat, screening and relaxations of candidate slabs, 3 runs (at most 112 atoms): from 38 s (1 face) to 3.4 min (14 faces) on 16 vCPUs (AMD EPYC), summing to 4.8 min.", "r²SCAN relaxation in a fixed cell, 4 runs (cell with vacuum): from 26 s (12 atoms, 144 k-points, 5 steps) to 4.7 min (60 atoms, 36 k-points, 6 steps) on 16 vCPUs (Intel Xeon), summing to 8.3 min.", "r²SCAN single point, 3 runs: from 71 s (6 atoms, 3,024 k-points) to 97 s (12 atoms, 306 k-points, cell with vacuum) on 4 vCPUs (Intel Xeon), summing to 4.0 min.", "r²SCAN single point, 5 runs: from 24 s (42 atoms, 90 k-points, cell with vacuum) to 4.0 min (60 atoms, 72 k-points, cell with vacuum) on 16 vCPUs, summing to 6.1 min.", "Together these used 5.4 vCPU-hours.", "These runs were for 4 cuts of its faces together."]}}